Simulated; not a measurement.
{"formula": "BaCrTeO6", "space_group": "C2", "property": "magnetic ordering temperature, exchange couplings and magnons", "method": {"name": "r²SCAN fit to collinear orders' energies, with a classical Monte Carlo", "program": "The DFT code and UppASD 6.0.2", "known_error": "On insulators in our tests, it came within a quarter of the measured ordering temperature for 8 of 17, and was mostly too high."}, "notes": ["These values belong to the calculated collinear order, which may well not be the real one, and another order would have others.", "The couplings are from the energies of collinear orders, with the relaxed crystal held. 20 runs were made, in cells of up to 36 atoms. The k-meshes have 40 to 90 points.", "The model leaves out anisotropy, which can hold a collinear order against a small gain.", "The Curie–Weiss temperature is much rougher than an ordering temperature, and can have the wrong sign where couplings compete.", "A coupling's neighbours are the number of such pairs that an atom of its first site has, on average.", "With the same couplings, quantum spins S would have mean-field and Curie–Weiss temperatures (S + 1)/S times as large as these classical ones.", "For Cr, Mn, Fe and Ni, r²SCAN's couplings are about 1.2 to 2.2 times too strong (judging by Alaei et al., arXiv:2504.15764). Classical spins order too low, which partly hides that in the temperature.", "The values leave out spin–orbit coupling.", "The remaining notes are on the crystal's structure and ground state.", "r²SCAN can choose the wrong magnetic order, or give one to a crystal that really has none."], "caution": "Some of these results are doubtful; see the notes after them.", "values": {"neel_temperature_K": null, "mean_field_temperature_K": null, "curie_weiss_temperature_K": -18, "model_keeps_the_order": false, "magnon_bandwidth_meV": null, "mean_spins_with_what_they_induce_μB": {"Cr": 2.0}, "chief_couplings": [{"pair": "Cr–Cr", "distance_Å": 5.12, "neighbours": 4, "spins": "half opposed", "J_meV": -0.53}, {"pair": "Cr–Cr", "distance_Å": 5.22, "neighbours": 2, "spins": "opposed", "J_meV": -1.39}, {"pair": "Cr–Cr", "distance_Å": 5.78, "neighbours": 2, "spins": "opposed", "J_meV": -0.02}, {"pair": "Cr–Cr", "distance_Å": 7.7, "neighbours": 2, "spins": "parallel", "J_meV": 0.03}, {"pair": "Cr–Cr", "distance_Å": 7.77, "neighbours": 4, "spins": "half opposed", "J_meV": 0.06}]}, "structure": {"cell": {"a": 5.215, "b": 8.814, "c": 5.781, "beta": 91.28}, "sites": [["Ba", "2a", 0, 0, 0], ["Cr", "2b", 0, 0.6728, 0.5], ["Te", "2b", 0, 0.3308, 0.5], ["O", "4c", 0.1094, 0.4986, 0.6883], ["O", "4c", 0.1949, 0.1919, 0.6893], ["O", "4c", 0.1955, 0.7982, 0.6893]], "relaxed_in": "r²SCAN", "starting_structure": "a calculated one from the Alexandria database"}, "ground_state": {"method": "r²SCAN", "program": "dft", "energy_above_hull_meV_per_atom": 30, "magnetic_order": "antiferromagnetic"}, "notes_on_the_results": {"notes": ["They are fitted to E = −Σ J e·e over pairs of unit vectors, so a positive J favours parallel spins. There are 7 couplings, out to 7.9 Å, which take in those of longer bonds. Of the couplings, 2 are too small to tell from none, and taken as none. The fit misses the energies by 0.01 meV per spin, where those energies span 4.1 meV per spin. One of the orders lies 0.09 meV per spin below the calculated order.", "All of one atom's couplings add up to: Cr +2.87 meV. In such a sum each counts as positive where it favours this order. In the model, parallel spins lie 3.7 meV per spin above this order, with the structure held.", "Cooled in UppASD, the model ends in a spiral or canted state, 0.21 meV per spin below this order. That gain is 12.7% of the cooled state's energy. In that state the Cr–Cr pairs at 5.12 Å that are parallel in this order have a mean cosine of −0.14, and the Cr–Cr pairs at 5.12 Å that are opposed in this order have a mean cosine of −0.27.", "In a classical Monte Carlo (UppASD) the cooled state orders at 5.3 K, against 13 K in mean field. Since that state isn't the collinear order that was calculated, neither of its temperatures is given as a value.", "The remaining notes are on the crystal's structure and ground state.", "Without a U, the gap in r²SCAN of a compound with moments on an open d shell can be several times too narrow."]}, "run_times": {"this_property": ["r²SCAN single point, 20 runs (spin-polarised): from 11 s (18 atoms, 75 k-points) to 49 s (36 atoms, 48 k-points) on 16 vCPUs (AMD EPYC), summing to 9.1 min.", "UppASD, classical Heisenberg Monte Carlo temperature scan with the model's ground state (2 spins and 14 couplings per cell, supercells of some thousands of spins): 41 s on 16 vCPUs (Intel Xeon).", "Together these used 2.6 vCPU-hours."]}}